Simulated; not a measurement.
{"formula": "Ag2ZnAuF6", "space_group": "P-1", "property": "electric field gradients and quadrupole couplings", "method": {"name": "r²SCAN", "program": "dft", "known_error": "These runs use the DFT code's usual PAW data, as the ground state did."}, "notes": ["The gradients are for atoms at rest. Vzz is the tensor's principal value of largest size. A coupling is the size of eQVzz/h, for the isotope's tabulated quadrupole moment Q (Stone, IAEA, INDC(NDS)-0833, 2021). A site's number counts its element's sites in the structure's order.", "Spin–orbit coupling is left out, which can move the gradients at and beside Au. In our tests it moved some heavy elements' by next to nothing, and Bi's in Bi₂Se₃ by over half.", "The gradients are those of the magnetic state, whose order, uneven filling of the orbitals or slight distortion can give a site a gradient or an asymmetry that the structure's symmetry forbids. Where it makes a site's atoms differ, the largest is given. An NQR line leaves out the hyperfine field of that order, which would split it.", "The remaining notes are on the crystal's structure and ground state.", "r²SCAN can choose the wrong magnetic order, or give one to a crystal that really has none."], "caution": "Some of these results are doubtful; see the notes after them.", "values": {"sites": {"Ag": {"Vzz_1e21_V_per_m2": -8.0, "asymmetry": 0.13}, "Zn": {"Vzz_1e21_V_per_m2": -6.53, "asymmetry": 0.2, "isotope": "67Zn", "quadrupole_coupling_size_MHz": 19.3, "highest_NQR_line_MHz": 5.73}, "Au": {"Vzz_1e21_V_per_m2": -6.75, "asymmetry": 0.23, "Vzz_axis": "towards a neighbouring F", "isotope": "197Au", "quadrupole_coupling_size_MHz": 89.3, "highest_NQR_line_MHz": 45.0}, "F1": {"Vzz_1e21_V_per_m2": 9.99, "asymmetry": 0.53}, "F2": {"Vzz_1e21_V_per_m2": 6.26, "asymmetry": 0.96}, "F3": {"Vzz_1e21_V_per_m2": 15.7, "asymmetry": 0.43}}}, "structure": {"cell": {"a": 5.18, "b": 5.426, "c": 5.809, "alpha": 62.75, "beta": 71.72, "gamma": 88.35}, "sites": [["Ag", "2i", 0.2959, 0.7001, 0.523], ["Zn", "1a", 0, 0, 0], ["Au", "1e", 0.5, 0.5, 0], ["F", "2i", 0.1063, 0.6012, 0.1896], ["F", "2i", 0.2664, 0.0888, 0.6436], ["F", "2i", 0.2835, 0.1303, 0.1119]], "relaxed_in": "r²SCAN", "starting_structure": "a calculated one from the Alexandria database"}, "ground_state": {"method": "r²SCAN", "program": "dft", "energy_above_hull_meV_per_atom": 80, "magnetic_order": "antiferromagnetic"}, "notes_on_the_results": {"notes": ["By Löwdin's projections in the DFT code, Au's d orbitals hold 9.22 electrons, and dxy + dx²−y² − (dxz + dyz)/2 − dz² is +0.32, with z along the axis of Vzz. These counts move charge from anions to cations, so they compare only between sites with like neighbours, and to about 0.03 electron. A positive imbalance makes Vzz more positive, but uneven p orbitals, which aren't counted, often outweigh it.", "The gradient at Au is less sure than the known error says. Those of linear gold(I) were 11 to 38% too small, and those of square-planar gold(III) up to 1.9 mm/s off, most of all where the measured one is near zero.", "Where the asymmetry is near 1, Vzz's sign and axis say little.", "The remaining notes are on the crystal's structure and ground state.", "Without a U, the gap in r²SCAN of a compound with moments on an open d shell can be several times too narrow."]}, "run_times": {"this_property": ["r²SCAN single point with electric field gradients (20 atoms, 168 k-points, spin-polarised): 29 s on 16 vCPUs (Intel Xeon).", "r²SCAN single point (20 atoms, 168 k-points, spin-polarised): 87 s on 16 vCPUs (AMD EPYC).", "Together these used 31 vCPU-minutes."]}}